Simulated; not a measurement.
{"title": "Rh dissolved in WC", "series": ["Guests in WC, between the sites", "Guests in WC, on the C site", "Guests in WC, on the W site", "Rh in conducting carbides, between the sites", "Rh in conducting carbides, on a metal's site", "Rh in conducting carbides, on a non-metal's site"], "method": "Plane-wave PAW DFT in our DFT code, in a neutral periodic cell of the ideal crystal, of fixed size, at 0 K, with no zero-point energy or spin–orbit coupling. The learned potential PET-OMat-S 1.0 proposed starting structures, and gives none of the values. r²SCAN relaxed them with quicker settings: a 2×2×2 k-mesh, a smearing of 0.2 eV, coarser grids, larger cores for a host's late metals, and plane waves that fade out around 390 eV. r²SCAN's energies are single points at those structures, on a 6×6×6 mesh (interpolated from a coarser one) with that cutoff at 450 eV and a search for lower electronic and magnetic states, and are extrapolated from a smearing of 0.1 eV to none. PBEsol, RPBE and optB86b-vdW gave single points on the coarse mesh, with spin only where r²SCAN has moments and with those structures stretched to each one's own lattice, and take r²SCAN's correction for the mesh.", "definitions": "A solution energy is that of putting one guest atom in the crystal, and is positive where that costs energy. The guest comes from face-centred cubic Rh. A removed host atom goes to a reservoir at either of two limits. Each is where the host meets that pure element (body-centred cubic W; diamond) or, if that comes first, where the other element's vacancies cost nothing. Each method has its own limits, which are named as in r²SCAN. These are outer bounds, which ignore antisites, the host's other compounds and any that the guest would form. A relaxation volume is by how much the defect would swell the crystal at a fixed shape (which the bulk modulus also assumes), from the cell's pressure. The strain energy is roughly what that swelling would take off the solution energy, and hasn't been taken off. A route's highest saddle includes the making of any vacancy, and so is its activation energy in equilibrium, along its easiest direction. Routes and sites that aren't listed aren't compared, and may be lower.", "known_errors": "These solution energies haven't been checked against measurements. Interstitials' barriers in compounds haven't been checked against measurements. In compounds, activation energies were on average 51% off the measured ones, and 9 of 10 were too high. That misses our mark for the values. In tests, a final mesh 1.6 times as dense moved 9 solution energies by 0.03 eV on average (0.9% of their size, and 0.06 eV at most). Cells of twice the size moved 15 solution energies by 0.05 eV on average (1.4% of their size, and 0.19 eV at most). VASP in our DFT code's place moved 9 solution energies by 0.01 eV on average (0.3% of their size, and 0.03 eV at most).", "doubts": ["Some of these results are doubtful; see the notes after them."], "host": {"name": "WC", "structure": "WC type", "space_group": "P-6m2 (187)", "r²SCAN lattice constants, Å": [2.913, 2.913, 2.836], "r²SCAN bulk modulus, GPa": 404, "supercell": "128 sites, at least 11.34 Å from their images", "formation energy, eV per atom": {"r²SCAN": -0.23, "PBEsol": -0.25, "RPBE": -0.2, "optB86b-vdW": -0.25}, "r²SCAN mean Bader charges, e": {"W": 1.49, "C": -1.49}, "r²SCAN chemical potentials, in eV from the pure elements'": {"W-rich": {"W": 0.0, "C": -0.46}, "C-rich": {"W": -0.46, "C": 0.0}}}, "sites": {"on the W site": {"solution energy, eV": {"against pure W": {"r²SCAN": 2.18, "PBEsol": 2.14, "RPBE": 2.11, "optB86b-vdW": 2.18}, "W-rich": {"r²SCAN": 2.18, "PBEsol": 2.14, "RPBE": 2.11, "optB86b-vdW": 2.18}, "C-rich": {"r²SCAN": 1.72, "PBEsol": 1.65, "RPBE": 1.7, "optB86b-vdW": 1.69}}, "agreement": "r²SCAN, PBEsol, RPBE and optB86b-vdW put its value against pure W from 2.11 to 2.18 eV, a spread of 3% of r²SCAN's value.", "in r²SCAN": {"guest's nearest atoms' distances, Å": {"C": [2.23, 2.23, 2.23, 2.23, 2.24, 2.24], "W": [2.83, 2.83]}, "guest's Bader charge, e": 0.3, "guest's Bader volume, Å³": 12.9, "guest's moment, μB": 0.0, "relaxation volume, Å³": -0.8, "those distances in the perfect crystal, Å": {"C": [2.2, 2.2, 2.2, 2.2, 2.2, 2.2], "W": [2.84, 2.84]}, "guest's distance from the site, Å": 0.0, "largest move of a host atom, Å": 0.04, "strain energy of the fixed cell, eV": 0.0, "atoms around the guest (x y z from it, Å)": "C 0.00 1.72 1.42; C 0.00 1.72 -1.42; C -1.49 -0.86 1.42; C -1.49 -0.86 -1.42; C 1.49 -0.86 1.42; C 1.49 -0.86 -1.42; W 0.00 0.00 2.83; W 0.00 0.00 -2.83; W -1.44 2.52 0.00; W -2.91 -0.01 0.00; W 1.44 2.53 0.00; W -1.46 -2.51 0.00; W 2.91 -0.01 0.00; W 1.47 -2.51 0.00"}}, "on the C site": {"solution energy, eV": {"against pure C": {"r²SCAN": 7.53, "PBEsol": 7.57, "RPBE": 7.26, "optB86b-vdW": 7.41}, "W-rich": {"r²SCAN": 7.07, "PBEsol": 7.08, "RPBE": 6.85, "optB86b-vdW": 6.92}, "C-rich": {"r²SCAN": 7.53, "PBEsol": 7.57, "RPBE": 7.26, "optB86b-vdW": 7.41}}, "agreement": "r²SCAN, PBEsol, RPBE and optB86b-vdW put its value against pure C from 7.26 to 7.57 eV, a spread of 4% of r²SCAN's value.", "in r²SCAN": {"guest's nearest atoms' distances, Å": {"W": [2.3, 2.3, 2.3, 2.49, 2.49, 2.49], "C": [2.48, 2.97, 2.97, 2.97, 2.97, 2.97, 2.97]}, "guest's Bader charge, e": -0.71, "guest's Bader volume, Å³": 13.7, "guest's moment, μB": 0.0, "relaxation volume, Å³": 14.0, "those distances in the perfect crystal, Å": {"W": [2.2, 2.2, 2.2, 2.2, 2.2, 2.2], "C": [2.84, 2.84]}, "guest's distance from the site, Å": 0.3, "largest move of a host atom, Å": 0.29, "strain energy of the fixed cell, eV": 0.18, "atoms around the guest (x y z from it, Å)": "W 1.69 0.98 -1.21; W -1.69 0.98 -1.21; W 0.00 -1.95 -1.21; C 0.00 0.00 -2.48; W 1.51 0.88 1.77; W 0.00 -1.75 1.77; W -1.52 0.88 1.77; C 2.95 0.03 0.30; C 1.45 -2.57 0.30; C 1.50 2.55 0.30; C -1.46 -2.57 0.30; C -1.50 2.55 0.30; C -2.96 0.03 0.30; C 0.00 0.00 3.14"}}, "added, as an interstitial": {"solution energy, eV": {"r²SCAN": 10.68, "PBEsol": 10.66, "RPBE": 10.29, "optB86b-vdW": 10.54}, "agreement": "r²SCAN, PBEsol, RPBE and optB86b-vdW put it from 10.29 to 10.68 eV, a spread of 4% of r²SCAN's value.", "in r²SCAN": {"form": "The guest lies off the sites, 1.56 Å from the nearest.", "guest's nearest atoms' distances, Å": {"C": [1.9, 1.95, 2.0], "W": [2.33, 2.33, 2.41, 2.41, 2.46, 2.46]}, "guest's Bader charge, e": -0.59, "guest's Bader volume, Å³": 11.7, "guest's moment, μB": 0.0, "relaxation volume, Å³": 21.7, "atoms around the guest (x y z from it, Å)": "C 1.81 0.58 0.00; C -1.82 0.68 0.00; C -0.10 -1.99 0.00; W -0.12 1.73 1.56; W -0.12 1.73 -1.56; W 1.55 -1.07 1.51; W 1.55 -1.07 -1.51; W -1.66 -1.05 1.48; W -1.66 -1.05 -1.48; C -0.08 3.25 0.00; C 1.41 0.72 -2.84; C 1.41 0.72 2.84; C -1.56 0.72 2.85; C -1.56 0.72 -2.85; C -0.06 -1.84 -2.84; C -0.06 -1.84 2.84; C 2.90 -1.86 0.00", "strain energy of the fixed cell, eV": 0.45}}}, "compared": {"W-rich": {"lowest of these sites": {"r²SCAN": "W site", "PBEsol": "W site", "RPBE": "W site", "optB86b-vdW": "W site"}, "each route's highest saddle over the guest on its lowest site, eV": {"as an interstitial": {"r²SCAN": 9.75, "PBEsol": 9.45, "RPBE": 9.29, "optB86b-vdW": 9.41}, "by W vacancies": {"r²SCAN": 9.82, "PBEsol": 10.19, "RPBE": 9.28, "optB86b-vdW": 9.87}, "by C vacancies": {"r²SCAN": 9.83, "PBEsol": 9.61, "RPBE": 9.21, "optB86b-vdW": 9.41}}, "lowest of these routes": {"r²SCAN": "as an interstitial", "PBEsol": "as an interstitial", "RPBE": "by C vacancies", "optB86b-vdW": "as an interstitial"}}, "C-rich": {"lowest of these sites": {"r²SCAN": "W site", "PBEsol": "W site", "RPBE": "W site", "optB86b-vdW": "W site"}, "each route's highest saddle over the guest on its lowest site, eV": {"as an interstitial": {"r²SCAN": 10.21, "PBEsol": 9.94, "RPBE": 9.7, "optB86b-vdW": 9.9}, "by W vacancies": {"r²SCAN": 9.36, "PBEsol": 9.7, "RPBE": 8.87, "optB86b-vdW": 9.38}, "by C vacancies": {"r²SCAN": 11.22, "PBEsol": 11.08, "RPBE": 10.42, "optB86b-vdW": 10.89}}, "lowest of these routes": {"r²SCAN": "by W vacancies", "PBEsol": "by W vacancies", "RPBE": "by W vacancies", "optB86b-vdW": "by W vacancies"}}}, "notes_on_the_results": {"doubts": ["The route by C vacancies has doubts, which its own record lists."]}, "run_times": ["r²SCAN relaxation of the perfect supercell, in our DFT code (128 atoms): 47 s on 16 vCPUs (AMD EPYC).", "r²SCAN single points at the full cutoff, on the fine mesh with a search for lower electronic states, and on the coarse mesh, in our DFT code (128 atoms): 473 s on 16 vCPUs (AMD EPYC).", "single points in PBEsol, RPBE, optB86b-vdW, in our DFT code (128 atoms): 138 s on 8 vCPUs (AMD EPYC).", "relaxations of a reference crystal or molecule in each functional, in our DFT code, 8 runs (1 to 8 atoms): 5 to 17 s each on 8 vCPUs (AMD EPYC).", "a search for single sites' forms with the learned potential PET-OMat-S 1.0, which only proposes structures, 2 runs (128 atoms): 57 to 59 s each on 4 vCPUs (Intel Xeon).", "r²SCAN relaxations of one site, in our DFT code, 2 runs (128 atoms): 195 to 214 s each on 8 vCPUs (AMD EPYC 9755).", "r²SCAN single points at the full cutoff, on the fine mesh with a search for lower electronic states, and on the coarse mesh, in our DFT code, 6 runs (128 to 129 atoms): 29 to 35 s each on one H100.", "single points in PBEsol, RPBE, optB86b-vdW, in our DFT code, 3 runs (128 to 129 atoms): 10 to 35 s each on one H100.", "a search for forms and paths with the learned potential PET-OMat-S 1.0, which only proposes structures (129 atoms): 2,200 s on 8 vCPUs (Intel Xeon).", "a stretch of the search for the lowest path, which is many r²SCAN relaxations and elastic bands, in our DFT code (129 atoms): 292 s on one H100."]}